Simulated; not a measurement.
{"formula": "MgIr6Al5", "space_group": "Immm", "property": "plasma frequency and Fermi velocity", "method": {"name": "r²SCAN", "program": "The DFT code and BoltzTraP2 26.3.1", "known_error": "In our tests on 28 metals, its plasma frequencies missed the measured ones by 13% in the median and were mostly too high, most of all in the magnets Fe and FeSn, at 1.7 and 2.6 times the measured."}, "notes": ["BoltzTraP2 interpolated the bands from 210 irreducible k-points. The sums over the Fermi surface are at 300 K, without spin–orbit coupling. The plasma frequency is Drude's, unscreened. All electrons are taken to have one mean free path λ, which isn't calculated. Correlations that make electrons heavier are left out."], "structure": {"cell": {"a": 4.247, "b": 6.004, "c": 12.734}, "sites": [["Mg", "2a", 0, 0, 0], ["Ir", "4h", 0, 0.2431, 0.5], ["Ir", "8l", 0, 0.2535, 0.1693], ["Al", "2d", 0.5, 0, 0.5], ["Al", "4i", 0, 0, 0.3329], ["Al", "4j", 0.5, 0, 0.1641]], "relaxed_in": "r²SCAN", "starting_structure": "a calculated one from the Alexandria database"}, "values": {"plasma_frequency_eV": 5.3, "rms_fermi_velocity_1e5_m_per_s": 11.8, "resistivity_times_mean_free_path_1e-16_ohm_m2": 21.6, "lowest_plasma_frequency_eV": 5.18, "highest_plasma_frequency_eV": 5.38, "resistivity_times_mean_free_path_along_best_axis_1e-16_ohm_m2": 20.6, "resistivity_times_mean_free_path_along_worst_axis_1e-16_ohm_m2": 23.1}, "ground_state": {"method": "r²SCAN", "program": "dft", "energy_above_hull_meV_per_atom": 0, "magnetic_order": "none"}, "notes_on_the_results": {"notes": ["The plasma frequency is 5.38 eV along a, 5.34 along b and 5.18 along c, with a root mean square of 5.30. On their own k-mesh, these sums have 0.11 states per eV and atom at the Fermi level.", "The resistivity times λ is 20.6 × 10⁻¹⁶ Ω m² along b, 21.2 along a and 23.1 along c, with a harmonic mean of 21.6."]}, "run_times": {"this_property": ["r²SCAN single point with band energies, 3 runs (12 atoms, 243 k-points): from 7 s (bands at 93 k-points) to 12 s (bands at 320 k-points) on 16 vCPUs (AMD EPYC), summing to 26 s.", "BoltzTraP2, band interpolation and Boltzmann transport, 2 runs (12 atoms): 10 s (5 bands, 93 irreducible k-points) and 10 s (6 bands, 210 irreducible k-points) on 4 vCPUs (Intel Xeon).", "Together these used 8.3 vCPU-minutes."]}}